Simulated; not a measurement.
{"formula": "InSbS", "space_group": "C2/m", "property": "point defect", "of": {"defect": "Se on S's site"}, "method": {"name": "r²SCAN+rVV10 supercell at one k-point, searched from several starting structures in PBEsol, corrected for its size, and set against HSE06's band edges", "program": "VASP 6.6.1, with our DFT code for the band edges and the permittivity, and pydefect 0.10.1 for the correction", "known_error": "This sort of defect wasn't checked systematically, but donors' levels deeper than 0.1 eV were 0.4 eV from measured ones on average, and anion vacancies' 0.6 eV; formation energies were 0.5 eV off for Schottky and Frenkel pairs, nearly all in halides, and a like calculation of neutral oxygen vacancies was 0.8 eV off."}, "notes": ["Charges from +2 to −2 were calculated, in a supercell of 48 atoms whose images lie 11.2 Å apart. There, at one mean-value k-point, away from Γ, VASP relaxed 17 defect structures with PBEsol, and then, with r²SCAN+rVV10, the best at each charge that the defect held. A relaxation stops, often at its first step in the second functional, once it is predicted to gain under 4 meV more in the first or 8 meV in the second, and that gain is counted. One that runs out of steps may have up to 50 meV left. The size correction (after Kumagai and Oba) uses a static permittivity of 7.8 to 12.8 by axis.", "An electron that might trap itself beside it wasn't sought. Only the nearest neighbours are listed, so longer bonds may be left out.", "The remaining notes are on the crystal's structure and ground state.", "Without spin–orbit coupling, a narrow gap in r²SCAN+rVV10 of a compound of Sb, Te, Hg or Tl can be too wide as well as too narrow."], "caution": "Some of these results are doubtful; see the notes after them.", "structure": {"cell": {"a": 12.235, "b": 3.984, "c": 7.87, "beta": 112.81}, "sites": [["In", "4i", 0.176, 0, 0.1063], ["Sb", "4i", 0.1584, 0, 0.448], ["S", "4i", 0.3891, 0, 0.1122]], "relaxed_in": "r²SCAN+rVV10", "starting_structure": "a calculated one from the Alexandria database"}, "values": {"host_band_gap_eV": 1.41, "stable_charges": [0], "transition_levels": [], "formation_energy_with_fermi_level_at_valence_band_top_eV": {"0": -0.08, "-1": 1.48, "-2": 2.77}, "formation_energy_with_fermi_level_in_mid_gap_eV": -0.08, "growth_for_these_energies": {"favours_the_defect": "most", "chemical_potentials_from_elements_at_0_K_eV": {"Se": -0.91, "S": -1.02}, "in_equilibrium_with": ["the phases into which the crystal would decompose, in its place", "elemental Sb", "solid In₂S₃ from the Materials Project", "solid InSb from the Materials Project", "solid InSe from the Materials Project"]}}, "ground_state": {"method": "r²SCAN+rVV10", "program": "our DFT code", "energy_above_hull_meV_per_atom": 57, "magnetic_order": "none"}, "notes_on_the_results": {"notes": ["Aligned by the mean electrostatic potential, HSE06's valence-band top lies 0.14 eV below r²SCAN+rVV10's, and its conduction-band bottom 0.17 eV above r²SCAN+rVV10's, whose gap is 1.09 eV with the supercell's settings. These values leave out spin–orbit coupling, which narrows the ground state's gap by 0.06 eV. Unless it is said below, a deep level stays put while those edges move, so its depth changes by that edge's shift.", "The defect is neutral at every Fermi level, with no level in the gap. No negative state was found to be stable in the gap (though the crossing (0/−2) lies only 0.01 eV inside the conduction band).", "At a charge of 0, it has 3 In at 2.66 to 2.71 Å, where S had 3 In at 2.55 to 2.59 Å.", "At a charge of −2 it or the atoms near it can rearrange, but the best such structure that was found misses being stable by 0.03 eV where it comes nearest: it has 3 In at 2.67 to 2.72 Å, where S had 3 In at 2.55 to 2.59 Å.", "These energies put the crystal 42 meV per atom above its competing phases of other formulas, so it is taken as level with them, which narrows the chemical potentials' range or fixes them.", "With the Fermi level at the valence-band top, the formation energy is 1.72 eV at a charge of +2. By these runs that charge is never stable, and in a larger cell the defect may not keep it.", "When neutral it costs about nothing, so it mixes freely with the host.", "The remaining notes are on the crystal's structure and ground state.", "The crystal lies 57 meV per atom above another structure of this formula, one from our own calculations in space group Pnma."]}, "run_times": {"this_property": ["Our DFT code, r²SCAN single point, 2 runs (6 atoms): 3 s (60 k-points) and 10 s (240 k-points) on 4 vCPUs.", "Our DFT code, r²SCAN single point with band energies (6 atoms, 60 k-points, bands at 114 k-points): 4 s on 16 vCPUs (AMD EPYC).", "Our DFT code, r²SCAN single point with band energies, 4 runs (6 atoms): from 3 s (60 k-points, bands at 11 k-points) to 12 s (108 k-points, bands at 4 k-points) on 4 vCPUs, summing to 24 s.", "Our DFT code, HSE06 single point with band energies (6 atoms, 108 k-points, bands at 5 k-points): 82 s on 16 vCPUs (AMD EPYC).", "Our DFT code, r²SCAN DFPT Γ-point phonons, permittivity and Born charges with their ground state (6 atoms, 108 k-points, further k-points of its own for the field's response): 32 s on 16 vCPUs (AMD EPYC).", "pydefect, finite-size charge corrections, 17 runs: 2 to 4 s each on 4 vCPUs, summing to 46 s.", "Its runs, timed or not, include those on the perfect crystal, and any on an element, but not those behind its hull of competing phases."]}}